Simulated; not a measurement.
{"formula": "Mn6(PO4)4·H2O", "space_group": "Cc", "property": "electric field gradients and quadrupole couplings", "method": {"name": "r²SCAN+U (U = 1.7 eV on Mn)", "program": "dft", "known_error": "In our tests on 74 crystals, none a known magnet or with a U, 83 quadrupole couplings lay typically 10% from the measured ones, but small ones can be far off, and in four salts with nearly degenerate d orbitals Fe's Mössbauer splittings were mostly 1.6 to 3 times too large."}, "notes": ["The gradients are for atoms at rest. Vzz is the tensor's principal value of largest size. A coupling is the size of eQVzz/h, for the isotope's tabulated quadrupole moment Q (Stone, IAEA, INDC(NDS)-0833, 2021). A site's number counts its element's sites in the structure's order.", "The gradients are those of the magnetic state, whose order, uneven filling of the orbitals or slight distortion can give a site a gradient or an asymmetry that the structure's symmetry forbids. Where it makes a site's atoms differ, the largest is given. An NQR line leaves out the hyperfine field of that order, which would split it.", "Our tests had no ²H. Where water or a CH₃, NH₃ or NH₄ group turns, a measured coupling is an average, and can be far smaller.", "The remaining notes are on the crystal's structure and ground state.", "In our tests on oxides of divalent Mn or Ni, the gap in r²SCAN with a U was mostly too narrow, by up to 1.8 eV.", "r²SCAN+U can choose the wrong magnetic order, or give one to a crystal that really has none."], "caution": "Some of these results are doubtful; see the notes after them.", "structure": {"cell": {"a": 9.341, "b": 17.477, "c": 8.159, "beta": 92.68}, "sites": [["Mn", "4a", 0, 0.0841, 0], ["Mn", "4a", 0.03, 0.4147, 0.0353], ["Mn", "4a", 0.2089, 0.1194, 0.3592], ["Mn", "4a", 0.2546, 0.2976, 0.586], ["Mn", "4a", 0.2946, 0.1877, 0.9322], ["Mn", "4a", 0.3569, 0.3724, 0.1222], ["H", "4a", 0.027, 0.4228, 0.3873], ["H", "4a", 0.5106, 0.0749, 0.0751], ["P", "4a", 0.0792, 0.2546, 0.234], ["P", "4a", 0.1769, 0.0506, 0.6697], ["P", "4a", 0.2515, 0.4687, 0.7699], ["P", "4a", 0.4724, 0.2396, 0.2882], ["O", "4a", 0.0589, 0.0835, 0.5496], ["O", "4a", 0.1011, 0.4972, 0.7115], ["O", "4a", 0.1254, 0.1855, 0.1291], ["O", "4a", 0.1369, 0.2587, 0.7881], ["O", "4a", 0.1385, 0.3307, 0.1724], ["O", "4a", 0.1424, 0.2356, 0.407], ["O", "4a", 0.149, 0.0355, 0.1883], ["O", "4a", 0.1774, 0.0893, 0.8389], ["O", "4a", 0.2333, 0.4256, 0.9327], ["O", "4a", 0.3126, 0.412, 0.644], ["O", "4a", 0.3175, 0.0657, 0.584], ["O", "4a", 0.3564, 0.464, 0.2969], ["O", "4a", 0.407, 0.2531, 0.1134], ["O", "4a", 0.4148, 0.2393, 0.7353], ["O", "4a", 0.4156, 0.3072, 0.3901], ["O", "4a", 0.4248, 0.1609, 0.3524], ["O", "4a", 0.4899, 0.1064, 0.9775]], "relaxed_in": "r²SCAN+U (U = 1.7 eV on Mn)", "starting_structure": "a measured one from the Crystallography Open Database"}, "values": {"sites": {"Mn1": {"Vzz_1e21_V_per_m2": 4.4, "asymmetry": 0.42, "Vzz_axis": "at 85° to its shortest bond (to O)", "isotope": "55Mn", "quadrupole_coupling_size_MHz": 35.1, "highest_NQR_line_MHz": 10.2}, "Mn2": {"Vzz_1e21_V_per_m2": 5.29, "asymmetry": 0.69, "Vzz_axis": "at 88° to its shortest bond (to O)", "isotope": "55Mn", "quadrupole_coupling_size_MHz": 42.2, "highest_NQR_line_MHz": 11.8}, "Mn3": {"Vzz_1e21_V_per_m2": -2.88, "asymmetry": 0.7, "Vzz_axis": "at 22° to its shortest bond (to O)", "isotope": "55Mn", "quadrupole_coupling_size_MHz": 23.0, "highest_NQR_line_MHz": 6.38}, "Mn4": {"Vzz_1e21_V_per_m2": 4.6, "asymmetry": 0.65, "Vzz_axis": "at 88° to its shortest bond (to O)", "isotope": "55Mn", "quadrupole_coupling_size_MHz": 36.7, "highest_NQR_line_MHz": 10.3}, "Mn5": {"Vzz_1e21_V_per_m2": -3.92, "asymmetry": 0.35, "Vzz_axis": "at 16° to its shortest bond (to O)", "isotope": "55Mn", "quadrupole_coupling_size_MHz": 31.3, "highest_NQR_line_MHz": 9.17}, "Mn6": {"Vzz_1e21_V_per_m2": 3.12, "asymmetry": 0.96, "Vzz_axis": "at 41° to its shortest bond (to O)", "isotope": "55Mn", "quadrupole_coupling_size_MHz": 24.9, "highest_NQR_line_MHz": 6.63}, "H1": {"Vzz_1e21_V_per_m2": 3.87, "asymmetry": 0.14, "isotope": "2H", "quadrupole_coupling_size_MHz": 0.268, "highest_NQR_line_MHz": 0.21}, "H2": {"Vzz_1e21_V_per_m2": 3.43, "asymmetry": 0.13, "isotope": "2H", "quadrupole_coupling_size_MHz": 0.237, "highest_NQR_line_MHz": 0.186}, "P1": {"Vzz_1e21_V_per_m2": 0.74, "asymmetry": 0.38}, "P2": {"Vzz_1e21_V_per_m2": 0.67, "asymmetry": 0.29}, "P3": {"Vzz_1e21_V_per_m2": 0.71, "asymmetry": 0.72}, "P4": {"Vzz_1e21_V_per_m2": -0.75, "asymmetry": 0.92}, "O1": {"Vzz_1e21_V_per_m2": 7.98, "asymmetry": 0.47, "isotope": "17O", "quadrupole_coupling_size_MHz": 4.94, "highest_NQR_line_MHz": 1.42}, "O2": {"Vzz_1e21_V_per_m2": 8.78, "asymmetry": 0.02, "isotope": "17O", "quadrupole_coupling_size_MHz": 5.44, "highest_NQR_line_MHz": 1.63}, "O3": {"Vzz_1e21_V_per_m2": 8.77, "asymmetry": 0.26, "isotope": "17O", "quadrupole_coupling_size_MHz": 5.43, "highest_NQR_line_MHz": 1.61}, "O4": {"Vzz_1e21_V_per_m2": 8.64, "asymmetry": 0.55, "isotope": "17O", "quadrupole_coupling_size_MHz": 5.35, "highest_NQR_line_MHz": 1.52}, "O5": {"Vzz_1e21_V_per_m2": 9.01, "asymmetry": 0.27, "isotope": "17O", "quadrupole_coupling_size_MHz": 5.58, "highest_NQR_line_MHz": 1.65}, "O6": {"Vzz_1e21_V_per_m2": 8.76, "asymmetry": 0.61, "isotope": "17O", "quadrupole_coupling_size_MHz": 5.42, "highest_NQR_line_MHz": 1.53}, "O7": {"Vzz_1e21_V_per_m2": 8.39, "asymmetry": 0.62, "isotope": "17O", "quadrupole_coupling_size_MHz": 5.19, "highest_NQR_line_MHz": 1.46}, "O8": {"Vzz_1e21_V_per_m2": 8.92, "asymmetry": 0.51, "isotope": "17O", "quadrupole_coupling_size_MHz": 5.52, "highest_NQR_line_MHz": 1.58}, "O9": {"Vzz_1e21_V_per_m2": 8.96, "asymmetry": 0.48, "isotope": "17O", "quadrupole_coupling_size_MHz": 5.54, "highest_NQR_line_MHz": 1.6}, "O10": {"Vzz_1e21_V_per_m2": 9.51, "asymmetry": 0.47, "isotope": "17O", "quadrupole_coupling_size_MHz": 5.89, "highest_NQR_line_MHz": 1.7}, "O11": {"Vzz_1e21_V_per_m2": 9.27, "asymmetry": 0.3, "isotope": "17O", "quadrupole_coupling_size_MHz": 5.74, "highest_NQR_line_MHz": 1.69}, "O12": {"Vzz_1e21_V_per_m2": 9.25, "asymmetry": 0.53, "isotope": "17O", "quadrupole_coupling_size_MHz": 5.72, "highest_NQR_line_MHz": 1.64}, "O13": {"Vzz_1e21_V_per_m2": 9.0, "asymmetry": 0.65, "isotope": "17O", "quadrupole_coupling_size_MHz": 5.57, "highest_NQR_line_MHz": 1.56}, "O14": {"Vzz_1e21_V_per_m2": 8.69, "asymmetry": 0.49, "isotope": "17O", "quadrupole_coupling_size_MHz": 5.38, "highest_NQR_line_MHz": 1.55}, "O15": {"Vzz_1e21_V_per_m2": 9.43, "asymmetry": 0.46, "isotope": "17O", "quadrupole_coupling_size_MHz": 5.84, "highest_NQR_line_MHz": 1.69}, "O16": {"Vzz_1e21_V_per_m2": 9.1, "asymmetry": 0.31, "isotope": "17O", "quadrupole_coupling_size_MHz": 5.63, "highest_NQR_line_MHz": 1.66}, "O17": {"Vzz_1e21_V_per_m2": -14.5, "asymmetry": 0.73, "isotope": "17O", "quadrupole_coupling_size_MHz": 8.96, "highest_NQR_line_MHz": 2.48}}}, "ground_state": {"method": "r²SCAN+U", "program": "dft", "energy_above_hull_meV_per_atom": 0, "magnetic_order": "antiferromagnetic"}, "notes_on_the_results": {"notes": ["By Löwdin's projections, Mn1's d orbitals hold 5.19 electrons, and dxy + dx²−y² − (dxz + dyz)/2 − dz² is +0.03, with z along the axis of Vzz; Mn2's d orbitals hold 5.20 electrons, and dxy + dx²−y² − (dxz + dyz)/2 − dz² is +0.03, with z along the axis of Vzz; Mn4's d orbitals hold 5.20 electrons, and dxy + dx²−y² − (dxz + dyz)/2 − dz² is +0.03, with z along the axis of Vzz. These counts move charge from anions to cations, so they compare only between sites with like neighbours, and to about 0.03 electron. A positive imbalance makes Vzz more positive, but uneven p orbitals, which aren't counted, often outweigh it.", "Where the asymmetry is near 1, Vzz's sign and axis say little."]}, "run_times": {"this_property": ["r²SCAN+U single point with electric field gradients (58 atoms, 64 k-points, spin-polarised): 9.2 min on 16 vCPUs (Intel Xeon).", "r²SCAN+U single point (58 atoms, 64 k-points, spin-polarised): 11 min on 16 vCPUs (Intel Xeon).", "Together these used 5.5 vCPU-hours."]}}